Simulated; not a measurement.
{"formula": "Mg3Pt5", "space_group": "Cmmm", "property": "electric field gradients and quadrupole couplings", "method": {"name": "r²SCAN", "program": "dft", "known_error": "These runs use's own PAW data, which differ from the ground state's."}, "notes": ["The gradients are for atoms at rest. Vzz is the tensor's principal value of largest size. A coupling is the size of eQVzz/h, for the isotope's tabulated quadrupole moment Q (Stone, IAEA, INDC(NDS)-0833, 2021). A site's number counts its element's sites in the structure's order.", "Spin–orbit coupling is left out, which can move the gradients at and beside Pt. In our tests it moved some heavy elements' by next to nothing, and Bi's in Bi₂Se₃ by over half."], "caution": "Some of these results are doubtful; see the notes after them.", "structure": {"cell": {"a": 7.599, "b": 7.963, "c": 4.056}, "sites": [["Mg", "2a", 0, 0, 0], ["Mg", "4j", 0, 0.2705, 0.5], ["Pt", "2b", 0.5, 0, 0], ["Pt", "4e", 0.25, 0.25, 0], ["Pt", "4h", 0.2331, 0, 0.5]], "relaxed_in": "r²SCAN", "starting_structure": "a calculated one from the Alexandria database"}, "values": {"sites": {"Mg1": {"Vzz_1e21_V_per_m2": 1.51, "asymmetry": 0.19, "isotope": "25Mg", "quadrupole_coupling_size_MHz": 7.26, "highest_NQR_line_MHz": 2.16}, "Mg2": {"Vzz_1e21_V_per_m2": -0.33, "asymmetry": 0.17, "isotope": "25Mg", "quadrupole_coupling_size_MHz": 1.6, "highest_NQR_line_MHz": 0.477}, "Pt1": {"Vzz_1e21_V_per_m2": -7.92, "asymmetry": 0.87, "Vzz_axis": "along a"}, "Pt2": {"Vzz_1e21_V_per_m2": 16.5, "asymmetry": 0.64, "Vzz_axis": "at 29° to its shortest bond (to Mg)"}, "Pt3": {"Vzz_1e21_V_per_m2": -11.9, "asymmetry": 0.97}}}, "ground_state": {"method": "r²SCAN", "program": "dft", "energy_above_hull_meV_per_atom": 1, "magnetic_order": "none"}, "notes_on_the_results": {"notes": ["By Löwdin's projections in the DFT code, Pt1's d orbitals hold 9.20 electrons, and dxy + dx²−y² − (dxz + dyz)/2 − dz² is +0.11, with z along the axis of Vzz; Pt2's d orbitals hold 9.25 electrons, and dxy + dx²−y² − (dxz + dyz)/2 − dz² is −0.13, with z along the axis of Vzz; Pt3's d orbitals hold 9.28 electrons, and dxy + dx²−y² − (dxz + dyz)/2 − dz² is +0.07, with z along the axis of Vzz. These counts move charge from anions to cations, so they compare only between sites with like neighbours, and to about 0.03 electron. A positive imbalance makes Vzz more positive, but uneven p orbitals, which aren't counted, often outweigh it.", "The gradient at Pt1, Pt2 and Pt3 is what is left of large parts that cancel.", "At Mg1 and Mg2, a coarser mesh of k-points may change the gradient by up to a quarter, or by 0.04 × 10²¹ V/m² where it is small.", "We haven't compared a gradient at Pt1, Pt2 and Pt3 with measurement, so the known error doesn't cover it.", "Where the asymmetry is near 1, Vzz's sign and axis say little."]}, "run_times": {"this_property": ["r²SCAN single point with electric field gradients (8 atoms, 3,146 k-points): 54 s on 4 vCPUs (Intel Xeon).", "r²SCAN single point with electric field gradients on a coarser k-mesh as a check (8 atoms, 1,584 k-points): 87 s on 4 vCPUs (Intel Xeon).", "r²SCAN single point (8 atoms, 800 k-points): 26 s on 4 vCPUs (AMD EPYC).", "Together these used 11 vCPU-minutes."]}}